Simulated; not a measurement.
{"what": "the O 1s and Hf 4f XPS lines at a defect", "defect": "interstitial H", "place": "0.4 Å into the monolayer WS₂ from interface 2, monolayer WS₂ over amorphous HfO₂", "stack": "amorphous HfO₂ on monolayer WS₂", "series": ["XPS lines: interstitial H in a stack of amorphous HfO₂ on monolayer WS₂, by its depth at interface 2, monolayer WS₂ over amorphous HfO₂"], "model": "The clean cell has 198 atoms and is 12.7 × 11.0 Å in the plane. It repeats 6 Å of monolayer WS₂ and 13 Å of amorphous HfO₂, with no vacuum. The periodic stack alternates unstrained monolayer WS₂ with amorphous HfO₂, whose outermost O atoms are 11 Å apart, across van der Waals gaps. One S atom has a weak bond of 2.9 Å to an exposed Hf. The oxide's faces have 2.9 hydroxyl groups per nm². The oxide was melted and quenched alone, between flat walls, on the learned potential NEP89, and then annealed on the learned potential PET-MAD, while a restraint kept the film from polarising along the normal. This one was chosen from 8 that r²SCAN+rVV10 relaxed, by their energies, gaps, built-in fields and odd coordinations. It was made with Mo, of which W then replaced all. r²SCAN+rVV10 aged it by keeping whichever of 294 local disturbances lowered it without ordering the glass further, and relaxed its atoms and its period. It is one model of many possible local structures.", "method": "XPS binding energies by ΔSCF in VASP 6.6.1, with plane waves to 420 eV and PAW potentials, in the screened hybrid HSE06, the meta-GGA r²SCAN and the GGA PBEsol, each self-consistent. A binding energy is the total energy with one core electron taken from one atom, less the ground state's, with the atoms held. The valence electrons relax about the hole. The hole is spherical and has no spin, and the other core electrons are frozen, so there are no multiplets, spin–orbit splittings, satellites or widths. The structures were relaxed beforehand in our DFT code's HSE06 with D3(BJ). The runs have the one k-point (¼, ¼, ¼). The electron leaves the cell, and the hole's periodic images are removed by this study's own solution of Komsa and Pasquarello's model, with the layers' calculated optical permittivities. That leaves a lone hole at its nearest interface, with the thick layer on each side going on for ever, and with any layer of under 8.5 Å between them as it is. No layer has free carriers. That model has 0.9 Å of vacuum on each side of the monolayer, which best fitted the calculated potential about holes in such stacks. The defect has the lowest form that a search found near its site, from starts that were built by rule or proposed by learned potentials. It's named as it was built, and its bonds show what it became. Only a few of the added and near atoms have a hole. Most near ones were picked for a bond to an added atom or for the largest change of their potential in our DFT code, so they aren't typical. Each charge has the spin that a search for lower electronic states found in our DFT code, and keeps it with the hole. Of the charges that stayed at the defect, those given are up to three that HSE06 has lowest as the Fermi level crosses the gap of monolayer WS₂, with the one at its top, and the neutral one of a bare O vacancy. None under −4 was tried, and those over +4 only for some impurities and added protons. The defect's own images are removed by that model too, with static permittivities, and its cell is lined up with the clean stack at the far atoms. The PAW files are H, Hf_sv_GW, O, S_GW and W_sv_GW. VASP's warning from BRMIX comes once, as a charged cell's run starts from neutral atoms' densities, and is harmless there. Where mixing didn't settle, a run went on by direct minimisation, and any error from FEXCP is that first try's.", "known_errors": "Against measurements, this study's HSE06 values (r²SCAN's at metals) were off on average by 0.32 eV (28.4%) in 55 shifts of atoms at interfaces or defects (with the right sign in 50 of the 51 of 0.3 eV or more), 0.33 eV (12.1%) in 16 shifts between layers (with the right sign in 16 of the 16 of 0.3 eV or more) and 0.42 eV (42% of a typical shift of 1 eV) in 38 lines counted from another element's or from a metal's Fermi level. Our marks are 25% with nine right signs in ten for each of the first two groups, and 0.5 eV for the third. By those, the first misses. Without GeO₂'s values, whose miss led us to change Ge's PAW file, the first group was 0.29 eV (26.6%) off, and the first misses. 49 more measured values have no calculated one. A measured peak's assignment to a bonding is itself often inferred, and some were measured on another shell, as Ga's and Ge's 3d. Of the shifts in the first two groups, O's 12 were 0.50 eV (32.1%) off. As a test of the frozen core, HSE06's shifts between gas molecules were set against all-electron ΔSCF in PySCF: O 1s was, on average over 15 shifts, 0.02 eV (1%) off; Hf 4f was, on average over 3 shifts, 0.29 eV (21%) too large. In r²SCAN, a cell of twice the area moved six shifts in three clean stacks by up to 0.04 eV (4% of a shift of 1 eV), and a 4 × 4 mesh of k-points by up to 0.01. A shift between two layers includes this model's interface dipole. Its error can only be judged from the band offsets, which have the functional's own error too. Over this study's defects the size checks average 0.02, 0.03 and 0.07 eV at charges 0, ±1 and ±2 (about 9, 3 and 6% of the initial-state changes), though far-reaching forms have none. At ±3 and ±4, where few have one, the correction for the defect's images averages 0.4 eV (25%). No higher charge has one, so those are the least sure. ", "conventions": "A shift is positive where the binding energy is higher, and counts from a layer's mean line in the clean stack: O 1s and Hf 4f from that of the amorphous HfO₂. A mean line is that of the layer's regular inner atoms, with their mean initial state and the mean screening of up to three of them. A shift's initial-state part is that of the core's Kohn–Sham level in the ground state, and its final-state part is the rest, which comes from how the hole is screened. Each binding energy is calculated as a difference from the same line in a gas, and put on an absolute scale by the measured O 1s at 539.9 eV in H₂O (as given in Huang, J. Chem. Theory Comput., 20, 7990, 2024). A shift uses no measured value. The valence edge of monolayer WS₂ is the lone sheet's, at the layer's middle in the clean stack, in each functional's own bands, and a crystal's includes spin–orbit coupling. Its distance from this cell's last filled level is our DFT code's, with r²SCAN's for PBEsol. A measurement from the Fermi level is higher by that level's height over the edge. An IAO charge is an atom's charge in our DFT code's intrinsic atomic orbitals, in HSE06, without the hole. Atoms keep their numbers in the clean stack. A depth counts from the plane that divides two layers, which an interface's own atoms can lie on either side of. Interface 1 is monolayer WS₂ under amorphous HfO₂. Interface 2 is monolayer WS₂ over amorphous HfO₂. Added atoms follow the last. A change is an atom's binding energy with the defect, less its own in the clean stack. Places in Å count from the defect's centre, with z across the layers. A size check is what a cell of twice the area, relaxed again, would add to a line's initial-state part, going by the potential at that atom in our DFT code's HSE06. The values don't include it.", "mean_lines_of_the_clean_stack": [{"line": "Hf 4f", "layer": "amorphous HfO₂", "inner_atoms": 26, "of_which_a_hole_counts_in_the_mean": 3, "shift_eV": "the zero", "Hf 4f binding energy from the valence edge of monolayer WS₂, less that of gaseous HfF₄ from the vacuum, eV": {"HSE06": -10.35, "r²SCAN": -10.0, "PBEsol": -9.82}, "standard_deviation_of_their_initial_state_shifts_in_PBEsol_eV": 0.25, "slope_of_the_layer's_initial_state_shifts_along_z_in_PBEsol_eV_per_nm": 0.07, "part of the line that is screening by the other layers, in the continuum model, eV": 0.0}, {"line": "O 1s", "layer": "amorphous HfO₂", "inner_atoms": 63, "of_which_a_hole_counts_in_the_mean": 3, "shift_eV": "the zero", "O 1s binding energy from the valence edge of monolayer WS₂, eV": {"HSE06": 528.76, "r²SCAN": 529.04, "PBEsol": 529.35}, "standard_deviation_of_their_initial_state_shifts_in_PBEsol_eV": 0.26, "slope_of_the_layer's_initial_state_shifts_along_z_in_PBEsol_eV_per_nm": 0.07, "part of the line that is screening by the other layers, in the continuum model, eV": 0.0}], "the_same_atoms_in_the_clean_stack": [{"atom": "O136", "place": "1.7 Å into the amorphous HfO₂ from interface 2", "bonds_angstrom": {"Hf81": 2.134, "Hf76": 2.139, "Hf82": 2.277}, "bond_angles_degrees": [88, 105, 135], "iao_charge": -0.84, "O 1s shift, eV": {"HSE06": -0.73, "r²SCAN": -0.71, "PBEsol": -0.69}, "parts_of_PBEsol's_shift_eV": {"initial_state": -0.44, "final_state": -0.25}}, {"atom": "Hf81", "place": "2.5 Å into the amorphous HfO₂ from interface 2", "bonds_angstrom": {"O147": 2.019, "O142": 2.028, "O97": 2.094, "O136": 2.134, "O189": 2.168, "O163": 2.196, "O96": 2.426}, "iao_charge": 1.51, "Hf 4f shift, eV": {"HSE06": -0.19, "r²SCAN": -0.18, "PBEsol": -0.18}, "parts_of_PBEsol's_shift_eV": {"initial_state": -0.21, "final_state": 0.03}}], "with_the_defect": [{"charge": "+1", "net_spin_moment_mu_B": 0, "Fermi levels at which our DFT code's HSE06 has it lowest of the charges that stayed at the defect, in eV over the valence edge of monolayer WS₂ where that layer comes nearest, in a gap of 2.07 eV": [0.0, 2.07], "place": "0.5 Å into the amorphous HfO₂ from interface 2", "new_bonds_angstrom": {"O136–H199": 0.96}, "broken_bonds_angstrom": {"Hf49–O189": 3.39, "Hf82–O136": 3.15}, "atoms_with_a_hole": [{"atom": "O136", "which": "bonded to the added H", "place": "1.3 Å into the amorphous HfO₂ from interface 2", "bonds_angstrom": {"H199": 0.961, "Hf76": 2.092, "Hf81": 2.26}, "bond_angles_degrees": [108, 122, 130], "iao_charge": -0.77, "O 1s shift, eV": {"HSE06": 1.66, "r²SCAN": 1.65, "PBEsol": 1.48}, "parts_of_PBEsol's_shift_eV": {"initial_state": 0.97, "final_state": 0.51}, "change_eV": {"HSE06": 2.39, "r²SCAN": 2.37, "PBEsol": 2.17}, "parts_of_PBEsol's_change_eV": {"initial_state": 1.41, "final_state": 0.76}, "size_check_eV": 0.05}, {"atom": "Hf81", "which": "2.9 Å from the defect's centre", "place": "2.5 Å into the amorphous HfO₂ from interface 2", "bonds_angstrom": {"O142": 2.013, "O147": 2.024, "O97": 2.091, "O189": 2.141, "O163": 2.201, "O136": 2.26, "O96": 2.386}, "iao_charge": 1.56, "Hf 4f shift, eV": {"HSE06": 0.47, "r²SCAN": 0.44, "PBEsol": 0.4}, "parts_of_PBEsol's_shift_eV": {"initial_state": 0.37, "final_state": 0.03}, "change_eV": {"HSE06": 0.66, "r²SCAN": 0.62, "PBEsol": 0.58}, "parts_of_PBEsol's_change_eV": {"initial_state": 0.58, "final_state": 0.0}, "size_check_eV": 0.01}], "near_atoms_angstrom": {"H199": [0.0, 0.0, 0.0], "O136": [0.13, -0.49, -0.82], "O189": [-2.25, 0.14, -0.57], "S16": [0.35, 1.13, 2.05], "Hf76": [1.86, -0.85, -1.92], "Hf81": [-1.62, -1.37, -1.95], "S44": [-1.24, -1.64, 2.05], "H196": [-3.06, 0.11, -0.06], "O146": [0.15, 2.55, -1.72], "Hf82": [-1.73, 1.86, -1.79], "S14": [1.94, -1.64, 2.04], "O147": [0.16, -1.85, -2.78], "O142": [-1.69, 0.27, -3.11], "O135": [2.48, 1.14, -2.49], "S47": [-2.84, 1.15, 2.09], "W48": [-1.23, 0.2, 3.59], "O140": [2.56, -2.65, -1.32]}, "PBEsol's initial-state changes of the near atoms' lines, with no hole, eV": {"O136 1s": 1.41, "O189 1s": 0.35, "S16 2p": 0.2, "Hf76 4f": -0.02, "Hf81 4f": 0.58, "S44 2p": 0.06, "O146 1s": 0.35, "Hf82 4f": -0.06, "S14 2p": 0.07, "O147 1s": 0.15, "O142 1s": 0.28, "O135 1s": 0.29, "S47 2p": 0.02, "W48 4f": 0.1, "O140 1s": 0.3}}], "agreement_of_the_functionals_on_the_changes": {"margin": 0.1, "all methods": {"on_each_atom's_sign": {"agree": 2, "disagree": 0}, "on_each_pair's_order": {"agree": 1, "disagree": 0}}, "r²SCAN against HSE06": {"on_each_atom's_sign": {"agree": 2, "disagree": 0}, "on_each_pair's_order": {"agree": 1, "disagree": 0}, "mean_difference": -0.03, "mean_absolute_difference_as_percent_of_the_mean_size": 2.0, "mean_absolute_difference_in_changes_between_atoms_as_percent_of_their_mean_size": 1.2}, "PBEsol against HSE06": {"on_each_atom's_sign": {"agree": 2, "disagree": 0}, "on_each_pair's_order": {"agree": 1, "disagree": 0}, "mean_difference": -0.15, "mean_absolute_difference_as_percent_of_the_mean_size": 9.8, "mean_absolute_difference_in_changes_between_atoms_as_percent_of_their_mean_size": 8.1}}, "median minutes for one hole on 32 CPUs, with each functional starting from the last one's orbitals": {"PBEsol": 4.9, "r²SCAN": 4.5, "HSE06": 25.8}, "run_times": ["single points of the ground state in VASP, in PBEsol, then r²SCAN, then HSE06, 2 runs (198 to 199 atoms): 2,594 to 3,023 s each on 32 vCPUs (AMD EPYC).", "single points with a core hole in VASP, in PBEsol, then r²SCAN, then HSE06, 10 runs (198 to 199 atoms): 1,378 to 3,169 s each on 32 vCPUs (AMD EPYC, Intel Xeon)."]}